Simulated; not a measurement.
{"formula": "LaVO4", "space_group": "I4_1/a", "property": "orbital make-up of the electronic states", "method": {"name": "r²SCAN, with Löwdin's projections of the states", "program": "our DFT code", "known_error": "In our tests on 61 crystals, our DFT code and VASP agreed within 0.05 eV on a centre and 1 point on a share nine times in ten, but another choice of orbitals often changes a share by 10 to 60% of itself, and typically moves a centre by 0.1 eV, or by 0.3 for an early metal's d and 0.7 for a metal's p."}, "notes": ["Our DFT code projects the states on free atoms' orbitals, made orthogonal by Löwdin's method, and our own script averages over energy, so counts and shares are approximate.", "A shell's centre is the mean energy of the middle 80% of its filled states, over all its element's atoms, and its marks are the means around their 10% and 90% points. Its count includes its share of the bonds, so a formally empty shell has one too.", "What a shell has below the lowest energy that is counted, as in the 2s bands of N, O and F, is left out, so its count can be short.", "Energies are from the valence-band top, and states are counted down to −12 eV. A shell may have gaps between its marks, so its centre is a mean and needn't be a level. Weight in a distant band can pull a mark far out, and the centre too.", "The shares of the highest filled and the lowest empty state are means over any states that are degenerate with them. Those within 0.3 eV can differ, since a flatter band nearby can outweigh that state.", "The rest of the states lies in shells that aren't named, such as most elements' outer s, or in no orbital, as between the atoms. Most metals' empty p shells aren't projected on, so their neighbours' counts and shares take in part of that weight.", "The d shell of La is wide enough to take in part of the neighbours' states, so its weight in the filled states can be too high.", "The f shell of La is empty in the free atom, so its count is mixed in from other states, and its weight in the filled states depends much on the projection.", "r²SCAN puts the empty f levels of La too low, so their share of the lowest empty states can be too high.", "The remaining notes are on the crystal's structure and ground state.", "In our tests on thirteen oxides of pentavalent V, the gap in r²SCAN was from 13% narrower than the measured one to 30% wider, and more often wider."], "caution": "The crystal's structure or ground state is in some doubt; see the notes after the results.", "values": {"filled_shells": {"La 5d": {"electrons_per_atom": 1.0, "centre_eV": -2.76, "lower_mark_eV": -3.7, "upper_mark_eV": -1.0}, "La 4f": {"electrons_per_atom": 0.2, "centre_eV": -1.82, "lower_mark_eV": -3.1, "upper_mark_eV": -0.5}, "V 3d": {"electrons_per_atom": 2.9, "centre_eV": -3.08, "lower_mark_eV": -3.7, "upper_mark_eV": -2.0}, "O 2p": {"electrons_per_atom": 4.7, "centre_eV": -1.98, "lower_mark_eV": -3.5, "upper_mark_eV": -0.4}}, "shares_within_0.3_eV_of_the_valence_band_top_percent": {"O 2p": 96, "V 3d": 1, "La 5d": 1, "La 4f": 1, "the rest": 2}, "shares_within_0.3_eV_of_the_conduction_band_bottom_percent": {"V 3d": 68, "O 2p": 19, "La 5d": 7, "La 4f": 3, "the rest": 2}, "shares_of_the_highest_filled_state_percent": {"O 2p": 98, "the rest": 1}, "shares_of_the_lowest_empty_state_percent": {"V 3d": 70, "La 5d": 14, "O 2p": 13, "La 4f": 1, "the rest": 2}}, "structure": {"origin_choice": 2, "cell": {"a": 5.199, "c": 11.951}, "sites": [["La", "4a", 0, 0.25, 0.125], ["V", "4b", 0, 0.25, 0.625], ["O", "16f", 0.1269, 0.0022, 0.7025]], "relaxed_in": "r²SCAN", "starting_structure": "a calculated one from the Alexandria database"}, "ground_state": {"method": "r²SCAN", "program": "our DFT code", "energy_above_hull_meV_per_atom": 18, "magnetic_order": "none"}, "notes_on_the_results": {"notes": ["The remaining notes are on the crystal's structure and ground state.", "The crystal lies 18 meV per atom above another structure of this formula, one from the Materials Project in space group I4_1/amd.", "Another structure of this formula, a measured one (COD 2300278) in space group P2_1/c, lies 8 meV per atom below the crystal."]}, "run_times": {"this_property": ["Our DFT code, r²SCAN single point with density of states (12 atoms, 6×6×6 k-mesh, 12×12×12 k-mesh for the density of states): 19 s on 16 vCPUs (AMD EPYC)."]}}